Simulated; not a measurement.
{"formula": "Hf3Rh2IrGa3", "space_group": "P-62m", "property": "electric field gradients and quadrupole couplings", "method": {"name": "r²SCAN", "program": "dft", "known_error": "These runs use the DFT code's usual PAW data, as the ground state did."}, "notes": ["The gradients are for atoms at rest. Vzz is the tensor's principal value of largest size. A coupling is the size of eQVzz/h, for the isotope's tabulated quadrupole moment Q (Stone, IAEA, INDC(NDS)-0833, 2021).", "Spin–orbit coupling is left out, which can move the gradients at and beside Hf and Ir. In our tests it moved some heavy elements' by next to nothing, and Bi's in Bi₂Se₃ by over half.", "The gradients are those of the magnetic state, whose order, uneven filling of the orbitals or slight distortion can give a site a gradient or an asymmetry that the structure's symmetry forbids. Where it makes a site's atoms differ, the largest is given. An NQR line leaves out the hyperfine field of that order, which would split it."], "caution": "Some of these results are doubtful; see the notes after them.", "values": {"sites": {"Hf": {"Vzz_1e21_V_per_m2": -7.29, "asymmetry": 0.17, "isotope": "177Hf", "quadrupole_coupling_size_MHz": 594, "highest_NQR_line_MHz": 127}, "Rh": {"Vzz_1e21_V_per_m2": 16.3, "asymmetry": 0.0}, "Ir": {"Vzz_1e21_V_per_m2": 44.5, "asymmetry": 0.0, "Vzz_axis": "along c", "isotope": "191Ir", "quadrupole_coupling_size_MHz": 877, "highest_NQR_line_MHz": 439}, "Ga": {"Vzz_1e21_V_per_m2": 6.2, "asymmetry": 0.08, "isotope": "69Ga", "quadrupole_coupling_size_MHz": 25.6, "highest_NQR_line_MHz": 12.8}}}, "structure": {"cell": {"a": 7.302, "c": 3.23}, "sites": [["Hf", "3f", 0.3868, 0, 0], ["Rh", "2d", "1/3", "2/3", 0.5], ["Ir", "1a", 0, 0, 0], ["Ga", "3g", 0.7211, 0, 0.5]], "relaxed_in": "r²SCAN", "starting_structure": "a calculated one from the Open Quantum Materials Database"}, "ground_state": {"method": "r²SCAN", "program": "dft", "energy_above_hull_meV_per_atom": 33, "magnetic_order": "antiferromagnetic", "kind_of_order_is_decided_in_this_method": false}, "notes_on_the_results": {"notes": ["By Löwdin's projections in the DFT code, Ir's d orbitals hold 7.98 electrons, and dxy + dx²−y² − (dxz + dyz)/2 − dz² is +0.12, with z along the axis of Vzz. These counts move charge from anions to cations, so they compare only between sites with like neighbours, and to about 0.03 electron. A positive imbalance makes Vzz more positive, but uneven p orbitals, which aren't counted, often outweigh it.", "The gradient at Ir is less sure than the known error says.", "At Hf, Rh and Ga, a coarser mesh of k-points may change the gradient by up to a quarter, or by 0.04 × 10²¹ V/m² where it is small.", "The remaining notes are on the crystal's structure and ground state.", "The magnetic order is undecided, since the lowest states are too close to rank with confidence. DFT often gives a metal weak moments that the real one lacks, so this one's may not be real."]}, "run_times": {"this_property": ["r²SCAN single point with electric field gradients (18 atoms, 640 k-points, spin-polarised): 5.1 min on 16 vCPUs (Intel Xeon).", "r²SCAN single point with electric field gradients on a coarser k-mesh as a check (18 atoms, 300 k-points, spin-polarised): 2.0 min on 16 vCPUs (Intel Xeon).", "r²SCAN single point (18 atoms, 360 k-points, spin-polarised): 2.4 min on 16 vCPUs (AMD EPYC).", "Together these used 2.5 vCPU-hours."]}}